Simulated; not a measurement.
{"formula": "Na2Li3FeO4", "space_group": "Pnnm", "property": "phonon spectrum", "method": {"name": "harmonic phonons by finite displacements in r²SCAN+U", "program": "The DFT code for the forces and phonopy 4.13 for the interpolation, with our own scripts for the force constants and sums", "known_error": "In our tests of r²SCAN on magnetic insulators, mostly with a U, the highest optical frequency at Γ, without any longitudinal shift, was typically 1% from the measured one and at worst 35% (17 crystals), and the entropy, which lacks the spins' part, up to 22% too low (4)."}, "notes": ["The force constants are from frozen waves at 8 distinct wavevectors, on a superlattice that is at least 13 Å across.", "The LO–TO splitting is from Born charges and ε∞ found by perturbation theory with PBEsol+U, on the crystal as relaxed in PBEsol+U, with a U of 3.5 eV on Fe, so the longitudinal modes and the highest frequency are less sure than the rest.", "The optical frequencies at Γ are without the shift of the longitudinal modes.", "The sums over the modes are given whether or not the crystal survives to each temperature, and leave out anharmonicity, thermal expansion and the spins' part.", "An instability between the calculated wavevectors could be missed, as could a weak one to a uniform strain.", "The Debye temperature is that of a Debye spectrum with the same mean frequency, and can lie far from the usual one, which rests on the sound waves.", "The dispersion's lines are in the reciprocal axes of the conventional cell, and run from Γ up to the wave that doubles the primitive cell. A point with * is interpolated, which is least sure for the lowest branches, and can make a real mode imaginary. At ζ = 0 the longitudinal modes have their shift for that direction. Only the lowest and the highest modes are listed, and … stands for the rest.", "Wavevectors q are in the reciprocal axes of the conventional cell.", "The remaining notes are on the crystal's structure and ground state.", "In our tests on oxides, the gap in r²SCAN with a U missed measured ones by 0.5 eV on average, and was about as often too wide as too narrow.", "r²SCAN+U can choose the wrong magnetic order, or give one to a crystal that really has none."], "values": {"has_imaginary_modes": false, "highest_frequency_cm-1": 765, "optical_frequencies_at_gamma_cm-1": [86, 90, 92, 105, 106, 115, 121, 129, 129, 130, 134, 134, 140, 155, 156, 159, 162, 165, 165, 169, 170, 175, 179, 179, 183, 194, 200, 202, 203, 204, 208, 211, 222, 224, 225, 227, 237, 242, 244, 255, 255, 259, 265, 268, 271, 272, 276, 278, 292, 293, 299, 307, 311, 312, 319, 320, 320, 334, 335, 335, 336, 336, 338, 360, 366, 368, 375, 389, 391, 396, 398, 415, 417, 421, 424, 425, 429, 458, 469, 472, 473, 475, 478, 480, 488, 500, 506, 507, 516, 517, 517, 521, 522, 534, 546, 557, 558, 563, 565, 573, 574, 574, 578, 599, 605, 607, 613, 639, 647, 650, 653, 654, 656, 683, 686, 726, 732], "highest_longitudinal_frequency_at_gamma_cm-1": 765, "frequencies_at_zone_boundary_cm-1": {"q = (0, 1/2, 0)": [65, 65, 76, 76, 89, 89, 119, 119, 124, 124, 127, 127, 128, 128, 151, 151, 155, 155, 162, 162, 163, 163, 170, 170, 173, 173, 180, 180, 192, 192, 205, 205, 209, 209, 220, 220, 220, 220, 239, 239, 244, 244, 245, 245, 267, 267, 270, 270, 281, 281, 282, 282, 303, 303, 307, 307, 318, 318, 319, 319, 321, 321, 334, 334, 344, 344, 364, 364, 368, 368, 392, 392, 400, 400, 417, 417, 422, 422, 425, 425, 465, 465, 475, 475, 480, 480, 484, 484, 505, 505, 512, 512, 521, 521, 534, 534, 537, 537, 558, 558, 570, 570, 582, 582, 591, 591, 592, 592, 606, 606, 648, 648, 655, 655, 661, 661, 712, 712, 724, 724], "q = (1/2, 0, 0)": [76, 76, 87, 87, 97, 97, 98, 98, 119, 119, 128, 128, 130, 130, 134, 134, 145, 145, 155, 155, 166, 166, 171, 171, 178, 178, 190, 190, 193, 193, 207, 207, 209, 209, 215, 215, 216, 216, 228, 228, 238, 238, 245, 245, 248, 248, 273, 273, 277, 277, 286, 286, 298, 298, 311, 311, 324, 324, 332, 332, 337, 337, 340, 340, 341, 341, 371, 371, 372, 372, 386, 386, 398, 398, 419, 419, 422, 422, 429, 429, 465, 465, 474, 474, 477, 477, 480, 480, 500, 500, 507, 507, 519, 519, 521, 521, 538, 538, 554, 554, 565, 565, 590, 590, 598, 598, 598, 598, 629, 629, 648, 648, 655, 655, 666, 666, 688, 688, 729, 729], "q = (0, 0, 1/2)": [86, 86, 108, 108, 112, 112, 117, 117, 122, 122, 125, 125, 144, 144, 146, 146, 156, 156, 167, 167, 167, 167, 174, 174, 177, 177, 188, 188, 194, 194, 196, 196, 207, 207, 211, 211, 232, 232, 243, 243, 247, 247, 251, 251, 263, 263, 266, 266, 273, 273, 280, 280, 302, 302, 310, 310, 320, 320, 322, 322, 328, 328, 338, 338, 339, 339, 350, 350, 378, 378, 388, 388, 389, 389, 397, 397, 423, 423, 426, 426, 470, 470, 474, 474, 475, 475, 487, 487, 503, 503, 518, 518, 532, 532, 533, 533, 541, 541, 545, 545, 554, 554, 567, 567, 569, 569, 591, 591, 608, 608, 611, 611, 665, 665, 694, 694, 730, 730, 757, 757], "q = (1/2, 1/2, 0)": [89, 89, 98, 98, 108, 108, 110, 110, 114, 114, 120, 120, 136, 136, 141, 141, 160, 160, 161, 161, 162, 162, 164, 164, 175, 175, 182, 182, 199, 199, 201, 201, 208, 208, 210, 210, 231, 231, 232, 232, 236, 236, 237, 237, 261, 261, 265, 265, 279, 279, 282, 282, 288, 288, 308, 308, 317, 317, 336, 336, 338, 338, 341, 341, 341, 341, 365, 365, 369, 369, 385, 385, 399, 399, 413, 413, 421, 421, 436, 436, 462, 462, 479, 479, 480, 480, 480, 480, 504, 504, 509, 509, 512, 512, 522, 522, 548, 548, 548, 548, 571, 571, 584, 584, 593, 593, 597, 597, 636, 636, 646, 646, 648, 648, 655, 655, 711, 711, 718, 718], "q = (1/2, 0, 1/2)": [95, 95, 100, 100, 106, 106, 112, 112, 119, 119, 130, 130, 134, 134, 138, 138, 160, 160, 160, 160, 173, 173, 178, 178, 180, 180, 194, 194, 198, 198, 207, 207, 207, 207, 217, 217, 220, 220, 228, 228, 248, 248, 254, 254, 262, 262, 271, 271, 271, 271, 280, 280, 303, 303, 315, 315, 318, 318, 319, 319, 334, 334, 336, 336, 351, 351, 353, 353, 370, 370, 376, 376, 394, 394, 398, 398, 422, 422, 424, 424, 467, 467, 474, 474, 478, 478, 490, 490, 501, 501, 512, 512, 517, 517, 531, 531, 539, 539, 552, 552, 567, 567, 568, 568, 580, 580, 590, 590, 593, 593, 617, 617, 674, 674, 691, 691, 737, 737, 745, 745], "q = (1/2, 1/2, 1/2)": [96, 96, 103, 103, 114, 114, 123, 123, 127, 127, 136, 136, 136, 136, 141, 141, 156, 156, 160, 160, 172, 172, 176, 176, 183, 183, 190, 190, 200, 200, 208, 208, 216, 216, 217, 217, 223, 223, 229, 229, 240, 240, 240, 240, 257, 257, 262, 262, 274, 274, 299, 299, 304, 304, 309, 309, 314, 314, 322, 322, 335, 335, 335, 335, 340, 340, 350, 350, 371, 371, 372, 372, 391, 391, 401, 401, 415, 415, 434, 434, 470, 470, 477, 477, 478, 478, 487, 487, 501, 501, 516, 516, 528, 528, 534, 534, 534, 534, 550, 550, 565, 565, 566, 566, 576, 576, 581, 581, 605, 605, 613, 613, 677, 677, 697, 697, 729, 729, 740, 740], "q = (0, 1/2, 1/2)": [99, 99, 105, 105, 118, 118, 121, 121, 124, 124, 134, 134, 135, 135, 143, 143, 155, 155, 166, 166, 169, 169, 176, 176, 188, 188, 194, 194, 197, 197, 202, 202, 202, 202, 218, 218, 221, 221, 233, 233, 247, 247, 252, 252, 252, 252, 260, 260, 285, 285, 287, 287, 302, 302, 305, 305, 323, 323, 328, 328, 329, 329, 332, 332, 337, 337, 348, 348, 370, 370, 370, 370, 394, 394, 401, 401, 424, 424, 426, 426, 473, 473, 474, 474, 478, 478, 497, 497, 504, 504, 518, 518, 519, 519, 530, 530, 542, 542, 554, 554, 563, 563, 565, 565, 575, 575, 594, 594, 598, 598, 603, 603, 668, 668, 701, 701, 733, 733, 740, 740]}, "dispersion_cm-1": {"(ζ, 0, 0)": {"ζ = 0": [0, 0, 0, 86, 90, 92, 105, 106, 115, 121, 129, 129, 130, 134, 134, 140, 155, "…", 672, 683, 686, 727, 732], "ζ = 1/4*": [41, 48, 72, 89, 89, 94, 100, 104, 115, 123, 124, 129, 130, 130, 133, 144, "…", 672, 685, 688, 728, 731], "ζ = 1/2": [77, 77, 87, 87, 97, 97, 98, 98, 119, 119, 128, 128, 130, 130, 134, 134, 145, 145, 155, 155, 166, 166, 171, 171, 178, 178, 190, 190, 193, 193, "…", 648, 648, 655, 655, 666, 666, 688, 688, 729, 729]}, "(0, ζ, 0)": {"ζ = 0": [0, 0, 0, 86, 90, 92, 105, 106, 115, 121, 129, 130, 134, 134, 140, 151, 155, "…", 677, 683, 712, 726, 732], "ζ = 1/4*": [36, 39, 66, 84, 87, 92, 105, 110, 118, 123, 123, 130, 130, 140, 143, "…", 668, 696, 716, 724, 729], "ζ = 1/2": [65, 65, 76, 76, 89, 89, 119, 119, 124, 124, 127, 127, 128, 128, 151, 151, 155, 155, 162, 162, 163, 163, 171, 171, 173, 173, 180, 180, 192, 192, "…", 648, 648, 655, 655, 661, 661, 712, 712, 724, 724]}, "(0, 0, ζ)": {"ζ = 0": [0, 0, 0, 90, 92, 105, 106, 114, 115, 121, 129, 129, 130, 134, 134, 140, 155, "…", 683, 686, 726, 732, 765], "ζ = 1/4*": [45, 58, 86, 100, 109, 110, 111, 112, 122, 124, 128, 130, 131, 136, 144, 144, "…", 689, 710, 730, 741, 764], "ζ = 1/2": [86, 86, 108, 108, 112, 112, 117, 117, 122, 122, 125, 125, 144, 144, 146, 146, 156, 156, 167, 167, 167, 167, 174, 174, 177, 177, 188, 188, 194, 194, "…", 611, 611, 665, 665, 694, 694, 730, 730, 757, 757]}}, "density_of_states": {"bin_width_cm-1": 40, "percent_of_modes": [0, 1, 6, 9, 10, 8, 8, 7, 8, 6, 5, 5, 6, 6, 6, 3, 2, 2, 3, 0]}, "mean_frequency_cm-1": 354, "mean_frequency_by_element_cm-1": {"Na": 184, "Li": 454, "Fe": 282, "O": 382}, "debye_temperature_of_the_mean_frequency_K": 679, "widest_gap_cm-1": 22, "branch_groups": [{"branches": 80, "range_cm-1": [0, 436], "kinetic_energy_percent": {"O": 41, "Na": 30, "Li": 18, "Fe": 12}}, {"branches": 40, "range_cm-1": [458, 765], "kinetic_energy_percent": {"Li": 54, "O": 39}}], "zero_point_energy_meV_per_atom": 65.8, "vibrational_free_energy_meV_per_atom": {"50 K": 66, "100 K": 65, "200 K": 56, "298 K": 41, "600 K": -43, "1000 K": -210}, "vibrational_entropy_J_per_K_mol_atoms": {"50 K": 0.8, "100 K": 3.9, "200 K": 11.7, "298 K": 18.6, "600 K": 33.7, "1000 K": 45.8}, "isochoric_heat_capacity_J_per_K_mol_atoms": {"50 K": 2.2, "100 K": 7.4, "200 K": 15.2, "298 K": 19.2, "600 K": 23.2, "1000 K": 24.3}, "isochoric_specific_heat_at_298_K_J_per_g_K": 1.03, "mean_on_site_force_constant_N_per_m": {"Na": 54, "Li": 91, "Fe": 375, "O": 168}, "rms_displacement_along_one_axis_at_298_K_Å": {"Na": 0.121, "Li": 0.105, "Fe": 0.073, "O": 0.092}, "rms_displacement_along_one_axis_at_0_K_Å": {"Na": 0.068, "Li": 0.079, "Fe": 0.04, "O": 0.06}, "rms_displacement_by_axis_at_298_K_Å": {"Na": {"a": 0.096, "b": 0.126, "c": 0.136}, "Li": {"a": 0.108, "b": 0.107, "c": 0.101}, "Fe": {"a": 0.072, "b": 0.075, "c": 0.07}, "O": {"a": 0.084, "b": 0.099, "c": 0.092}}}, "structure": {"cell": {"a": 7.901, "b": 8.243, "c": 6.555}, "sites": [["Na", "4e", 0, 0, 0.2395], ["Na", "4g", 0.2572, 0.2492, 0], ["Li", "4g", 0.2673, 0.9144, 0], ["Li", "8h", 0.0136, 0.3521, 0.2574], ["Fe", "4g", 0.2262, 0.6217, 0], ["O", "4g", 0.0477, 0.7771, 0], ["O", "4g", 0.4409, 0.7247, 0], ["O", "8h", 0.1962, 0.5093, 0.2458]], "relaxed_in": "r²SCAN+U (U = 2.5 eV on Fe)", "starting_structure": "a calculated one from the Materials Project"}, "ground_state": {"method": "r²SCAN+U", "program": "dft", "energy_above_hull_meV_per_atom": 0, "magnetic_order": "antiferromagnetic"}, "notes_on_the_results": {"notes": ["The zone's boundary is listed only where a wave doubles the cell. The softest mode there has 34% of its kinetic energy on O, 31% on Fe, 24% on Na and 10% on Li, and moves the atoms mostly along c. O moves furthest.", "The forces are those of its calculated antiferromagnetic order at 0 K."]}, "run_times": {"this_property": ["r²SCAN+U single point, 153 runs (spin-polarised): from 18 s (40 atoms, 32 k-points) to 76 s (80 atoms, 16 k-points) on 16 vCPUs, summing to 1.9 h.", "PBEsol+U single point (40 atoms, 24 k-points, spin-polarised): 30 s on 4 vCPUs (AMD EPYC).", "PBEsol+U single point (40 atoms, 96 k-points, spin-polarised): 22 s on 16 vCPUs (AMD EPYC).", "PBEsol+U relaxation (40 atoms, 24 k-points, spin-polarised, 5 steps): 19 s on 16 vCPUs (AMD EPYC).", "PBEsol+U single point with band energies, 2 runs (40 atoms, 96 k-points, spin-polarised): 24 s (bands at 4 k-points) and 62 s (bands at 57 k-points) on 16 vCPUs (AMD EPYC).", "PBEsol+U DFPT permittivity and Born charges with their ground state (40 atoms, 36 k-points, further k-points of its own for the field's response, spin-polarised): 73 s on 16 vCPUs (AMD EPYC).", "phonopy, phonon spectrum and thermal properties from given force constants (40 atoms): 8 s on 4 vCPUs (AMD EPYC).", "phonopy, phonon density of states from given force constants (40 atoms): 4 s on 4 vCPUs (AMD EPYC).", "phonopy, phonon dispersion from given force constants (40 atoms): 2 s on 4 vCPUs (AMD EPYC).", "Together these used 31 vCPU-hours."]}}